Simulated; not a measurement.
{"formula": "CeCrB4", "space_group": "Pbam", "property": "electric field gradients and quadrupole couplings", "method": {"name": "r²SCAN", "program": "dft", "known_error": "In our tests on 74 crystals, none a known magnet or with a U, 83 quadrupole couplings lay typically 10% from the measured ones, but small ones can be far off, and in four salts with nearly degenerate d orbitals Fe's Mössbauer splittings were mostly 1.6 to 3 times too large."}, "notes": ["The gradients are for atoms at rest. Vzz is the tensor's principal value of largest size. A coupling is the size of eQVzz/h, for the isotope's tabulated quadrupole moment Q (Stone, IAEA, INDC(NDS)-0833, 2021). A site's number counts its element's sites in the structure's order.", "Spin–orbit coupling is left out, which can move the gradients at and beside Ce. In our tests it moved some heavy elements' by next to nothing, and Bi's in Bi₂Se₃ by over half.", "The gradients are those of the magnetic state, whose order, uneven filling of the orbitals or slight distortion can give a site a gradient or an asymmetry that the structure's symmetry forbids. Where it makes a site's atoms differ, the largest is given. An NQR line leaves out the hyperfine field of that order, which would split it.", "The remaining notes are on the crystal's structure and ground state.", "r²SCAN leaves the 4f electron of trivalent Ce at the Fermi level, which can make an insulator a metal. A partly filled 4f shell has several states in r²SCAN, and a calculation can end in one that is up to 0.1 eV per atom above the lowest.", "r²SCAN can give a metal moments that are too large, or that the real one lacks, and can choose the wrong order."], "caution": "Some of these results are doubtful; see the notes after them.", "structure": {"cell": {"a": 5.99, "b": 11.583, "c": 3.55}, "sites": [["Ce", "4g", 0.1227, 0.1514, 0], ["Cr", "4g", 0.1265, 0.4157, 0], ["B", "4h", 0.0272, 0.6896, 0.5], ["B", "4h", 0.1124, 0.5457, 0.5], ["B", "4h", 0.1395, 0.9675, 0.5], ["B", "4h", 0.2199, 0.816, 0.5]], "relaxed_in": "r²SCAN", "starting_structure": "a calculated one from the Materials Project"}, "values": {"sites": {"Ce": {"Vzz_1e21_V_per_m2": null}, "Cr": {"Vzz_1e21_V_per_m2": 1.87, "asymmetry": 0.75, "isotope": "53Cr", "quadrupole_coupling_size_MHz": 6.78, "highest_NQR_line_MHz": 3.69}, "B1": {"Vzz_1e21_V_per_m2": -0.41, "asymmetry": 0.66, "Vzz_axis": "towards a neighbouring B", "isotope": "11B", "quadrupole_coupling_size_MHz": 0.401, "highest_NQR_line_MHz": 0.215}, "B2": {"Vzz_1e21_V_per_m2": 0.72, "asymmetry": 0.08, "Vzz_axis": "along c", "isotope": "11B", "quadrupole_coupling_size_MHz": 0.709, "highest_NQR_line_MHz": 0.355}, "B3": {"Vzz_1e21_V_per_m2": 0.42, "asymmetry": 0.81, "Vzz_axis": "along c", "isotope": "11B", "quadrupole_coupling_size_MHz": 0.407, "highest_NQR_line_MHz": 0.225}, "B4": {"Vzz_1e21_V_per_m2": -0.1, "asymmetry": 0.49, "Vzz_axis": "towards a neighbouring B", "isotope": "11B", "quadrupole_coupling_size_MHz": 0.094, "highest_NQR_line_MHz": 0.049}}}, "ground_state": {"method": "r²SCAN", "program": "dft", "energy_above_hull_meV_per_atom": 0, "magnetic_order": "antiferromagnetic"}, "notes_on_the_results": {"notes": ["In 10²¹ V/m², Vzz comes out as −2.95 (asymmetry 0.58) at Ce. That isn't given as a value, since the f shell may be partly filled, and this calculation can't be relied on for which of its orbitals are filled.", "By Löwdin's projections, B1's p orbital along the axis of Vzz holds 0.84 electrons, and the two across it 0.83 each on average; B2's p orbital along the axis of Vzz holds 0.87 electrons, and the two across it 0.86 each on average; B3's p orbital along the axis of Vzz holds 0.85 electrons, and the two across it 0.83 each on average. These counts move charge from anions to cations, so they compare only between sites with like neighbours, and to about 0.03 electron. In our tests an imbalance of under 0.2 electron followed the gradient poorly.", "At Cr, a coarser mesh of k-points may change the gradient by up to a quarter, or by 0.04 × 10²¹ V/m² where it is small.", "Where the asymmetry is near 1, Vzz's sign and axis say little."]}, "run_times": {"this_property": ["r²SCAN single point with electric field gradients, 2 runs (24 atoms, spin-polarised): 3.1 min (360 k-points) and 4.9 min (728 k-points) on 16 vCPUs (AMD EPYC).", "r²SCAN single point (24 atoms, 360 k-points, spin-polarised): 2.7 min on 16 vCPUs (AMD EPYC).", "Together these used 2.9 vCPU-hours."]}}